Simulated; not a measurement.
{"formula": "Y2PtAl", "space_group": "P2_1/m", "property": "Bader charges", "method": {"name": "r²SCAN, with Bader's analysis of the density", "program": "our DFT code", "known_error": "In our tests on over 100 crystals, our DFT code's and VASP's mean charges of an element differed by 0.01 e in the median, and by about 0.3 e at most, in perchlorates, where our DFT code's match a calculation with all the electrons."}, "notes": ["A Bader charge is not an oxidation state: in a salt it's usually smaller, and in an alloy it also counts how the atoms share the space.", "Our own script averages the atoms' charges, and gives any maximum of the density on a bond between two like atoms of a non-metal or metalloid to those atoms.", "Electrons between the atoms, as in an electride, count as an atom's unless the density has a maximum there.", "The values leave out spin–orbit coupling."], "values": {"mean_charges_e": {"Y": 1.6, "Pt": -2.83, "Al": -0.37}, "mean_basin_volumes_Å3": {"Y": 16.9, "Pt": 35.5, "Al": 24.4}}, "structure": {"cell": {"a": 5.987, "b": 4.435, "c": 7.596, "beta": 111.6}, "sites": [["Y", "2e", 0.1733, 0.25, 0.4116], ["Y", "2e", 0.7363, 0.25, 0.9293], ["Pt", "2e", 0.1716, 0.25, 0.7909], ["Al", "2e", 0.6182, 0.25, 0.2845]], "relaxed_in": "r²SCAN", "starting_structure": "a calculated one from the Alexandria database"}, "ground_state": {"method": "r²SCAN", "program": "our DFT code", "energy_above_hull_meV_per_atom": 57, "magnetic_order": "none"}, "run_times": {"this_property": ["Our DFT code, r²SCAN single point with Bader charges (8 atoms, 490 k-points): 12 s on 16 vCPUs (AMD EPYC)."]}}